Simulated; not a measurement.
{"formula": "ZrRhPdPt", "space_group": "Pmmm", "property": "electric field gradients and quadrupole couplings", "method": {"name": "r²SCAN", "program": "our DFT code", "known_error": "These runs use's own PAW data, which differ from the ground state's."}, "notes": ["The gradients are for atoms at rest. Vzz is the tensor's principal value of largest size. A coupling is the size of eQVzz/h, for the isotope's tabulated quadrupole moment Q (Stone, IAEA, INDC(NDS)-0833, 2021).", "Spin–orbit coupling is left out, which can move the gradients at and beside Pt. In our tests it moved some heavy elements' by next to nothing, and Bi's in Bi₂Se₃ by over half.", "We haven't compared a gradient at Pt with measurement, so the known error doesn't cover it."], "caution": "Some of these results are doubtful; see the notes after them.", "values": {"sites": {"Zr": {"Vzz_1e21_V_per_m2": -1.25, "asymmetry": 0.93, "isotope": "91Zr", "quadrupole_coupling_size_MHz": 5.34, "highest_NQR_line_MHz": 1.43}, "Rh": {"Vzz_1e21_V_per_m2": -4.9, "asymmetry": 0.11}, "Pd": {"Vzz_1e21_V_per_m2": -5.45, "asymmetry": 0.14, "isotope": "105Pd", "quadrupole_coupling_size_MHz": 87.0, "highest_NQR_line_MHz": 26.0}, "Pt": {"Vzz_1e21_V_per_m2": -11.5, "asymmetry": 0.24, "Vzz_axis": "along b"}}}, "structure": {"cell": {"a": 3.941, "b": 3.956, "c": 4.045}, "sites": [["Zr", "1a", 0, 0, 0], ["Rh", "1f", 0.5, 0.5, 0], ["Pd", "1g", 0, 0.5, 0.5], ["Pt", "1d", 0.5, 0, 0.5]], "relaxed_in": "r²SCAN", "starting_structure": "a calculated one from the Alexandria database"}, "ground_state": {"method": "r²SCAN", "program": "our DFT code", "energy_above_hull_meV_per_atom": 18, "magnetic_order": "none"}, "notes_on_the_results": {"notes": ["By Löwdin's projections in our DFT code, Pt's d orbitals hold 8.95 electrons, and dxy + dx²−y² − (dxz + dyz)/2 − dz² is −0.01, with z along the axis of Vzz. These counts move charge from anions to cations, so they compare only between sites with like neighbours, and to about 0.03 electron. A positive imbalance makes Vzz more positive, but uneven p orbitals, which aren't counted, often outweigh it.", "The gradient at Pd and Pt is what is left of large parts that cancel. In our repeats of gradients over 0.3 × 10²¹ V/m² that passed our other checks, our DFT code's and VASP's sizes differed by over a quarter at 3 of 36 sites of Pd.", "At Zr, Rh and Pd, a coarser mesh of k-points may change the gradient by up to a quarter, or by 0.04 × 10²¹ V/m² where it is small.", "Where the asymmetry is near 1, Vzz's sign and axis say little."]}, "run_times": {"this_property": ["Our DFT code, r²SCAN single point with electric field gradients (4 atoms, 15,200 k-points): 89 s on 4 vCPUs (Intel Xeon).", "Our DFT code, r²SCAN single point with electric field gradients on a coarser k-mesh as a check (4 atoms, 6,300 k-points): 62 s on 4 vCPUs (Intel Xeon).", "Our DFT code, r²SCAN single point (4 atoms, 3,168 k-points): 75 s on 4 vCPUs (Intel Xeon).", "Together these used 15 vCPU-minutes."]}}